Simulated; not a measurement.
{"formula": "La3Pt4Ga7", "space_group": "C2/m", "property": "Bader charges", "method": {"name": "r²SCAN, with Bader's analysis of the density", "program": "our DFT code", "known_error": "In our tests on over 100 crystals, our DFT code's and VASP's mean charges of an element differed by 0.01 e in the median, and by about 0.3 e at most, in perchlorates, where our DFT code's match a calculation with all the electrons."}, "notes": ["Sites are numbered by element in the order of the structure's list, and are given only where an element's atoms differ by 0.05 e or more.", "A Bader charge is not an oxidation state: in a salt it's usually smaller, and in an alloy it also counts how the atoms share the space.", "Our own script averages the atoms' charges, and gives any maximum of the density on a bond between two like atoms of a non-metal or metalloid to those atoms.", "Electrons between the atoms, as in an electride, count as an atom's unless the density has a maximum there.", "The values leave out spin–orbit coupling."], "structure": {"cell": {"a": 16.067, "b": 4.407, "c": 9.399, "beta": 124.03}, "sites": [["La", "2a", 0, 0, 0], ["La", "4i", 0.3102, 0, 0.3038], ["Pt", "4i", 0.1231, 0, 0.857], ["Pt", "4i", 0.3444, 0, 0.7135], ["Ga", "2c", 0, 0, 0.5], ["Ga", "4i", 0.1585, 0, 0.4297], ["Ga", "4i", 0.3237, 0, 0.9678], ["Ga", "4i", 0.4993, 0, 0.2865]], "relaxed_in": "r²SCAN", "starting_structure": "a calculated one from the Alexandria database"}, "values": {"mean_charges_e": {"La": 1.55, "Pt": -1.43, "Ga": 0.15}, "charges_of_unlike_sites_e": {"La1": 1.64, "La2": 1.51, "Pt1": -1.36, "Pt2": -1.51, "Ga1": -0.16, "Ga2": 0.17, "Ga3": 0.29, "Ga4": 0.16}, "mean_basin_volumes_Å3": {"La": 20.6, "Pt": 24.7, "Ga": 16.4}}, "ground_state": {"method": "r²SCAN", "program": "our DFT code", "energy_above_hull_meV_per_atom": 62, "magnetic_order": "none"}, "run_times": {"this_property": ["Our DFT code, r²SCAN single point with Bader charges (14 atoms, 324 k-points): 14 s on 16 vCPUs (AMD EPYC)."]}}